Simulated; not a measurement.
{"formula": "AlVF6", "space_group": "R-3", "property": "relaxed structure and formation energy", "method": {"name": "r²SCAN+U (U = 1 eV on V)", "program": "dft", "known_error": "On oxides and halides with a U in our tests, it missed measured formation enthalpies by 0.03 eV per atom and volumes by 1% on average. Its competing phases and elements may have used one too. Put on one zero, their energies agreed within 0.13 meV per atom in nine of ten, but about one magnetic run in fifty ended in another state."}, "notes": ["A learned potential took the relaxation's first steps, and DFT finished it. No distortion of lower symmetry was looked for, except any that an order of spins or orbitals brings, so the crystal may be unstable against one.", "The hull is built from a list of measured and predicted phases of these elements, in the same method. Most of those were relaxed by a learned potential and then loosely by DFT, which in a few left the potential's cell as it was.", "The energies of the metals with a U, and of O₂, F₂ and Cl₂, each have a shift that is fitted to measured formation enthalpies.", "In our tests on fluorides of Cr and Co, the method favoured the metal's higher valence by about 0.2 eV per metal atom, which bears on the energy above the hull.", "The formation energy is relative to fcc Al, V's fitted energy and F₂'s fitted energy.", "Our list of phases has no other structure of this formula, so none was compared.", "In our tests on five chlorides and bromides, the gap in r²SCAN with a U was up to 1.5 eV too narrow. We have tested no fluoride, whose gap may be several eV too narrow.", "r²SCAN+U can choose the wrong magnetic order, or give one to a crystal that really has none."], "caution": "Some of these results are doubtful; see the notes after them.", "structure": {"cell": {"a": 4.979, "c": 12.985}, "sites": [["Al", "3a", 0, 0, 0], ["V", "3b", 0, 0, 0.5], ["F", "18f", 0.0134, 0.4019, 0.7468]], "relaxed_in": "r²SCAN+U (U = 1 eV on V)", "before_relaxation": {"source": "a calculated one from the Alexandria database", "space_group": "R-3", "cell": {"a": 5.126, "c": 13.179}, "sites": [["Al", "3a", 0, 0, 0], ["V", "3b", 0, 0, 0.5], ["F", "18f", 0.0138, 0.4171, 0.7465]]}}, "values": {"formation_energy_eV_per_atom": -3.534, "energy_above_hull_meV_per_atom": 5, "band_gap_eV": 1.85, "gap_is_direct": false, "least_direct_gap_eV": 1.93, "density_g_per_cm3": 3.43, "volume_Å3_per_atom": 11.61, "magnetic_order": "ferromagnetic", "kind_of_order_is_decided_in_this_method": false, "net_moment_μB_per_formula_unit": 2.0, "dimensions_of_bonding": 3, "is_polar": false, "nearest_neighbours_Å": {"Al–F": 1.8, "V–F": 1.94}, "neighbours": {"Al": "6 F at 1.80 Å [AlF₆ octahedron]", "V": "6 F at 1.94 Å [VF₆ octahedron]", "F": "1 Al at 1.80 Å and 1 V at 1.94 Å (Al–F–V 148°)"}, "shortest_distances_of_other_pairs_Å": {"Al–V": 3.6}, "lowest_mixture_of_other_formulas": [{"formula": "AlF3", "space_group": "R-3c", "share_of_atoms": 0.5, "formation_energy_eV_per_atom": -3.886, "structure_is_from": "the Materials Project"}, {"formula": "VF3", "space_group": "R-3c", "share_of_atoms": 0.5, "formation_energy_eV_per_atom": -3.192}], "energy_above_that_mixture_meV_per_atom": 5}, "notes_on_the_results": {"notes": ["The lowest orders that were compared lie within 1 meV per magnetic atom of each other, so in this method the crystal would order only below about 10 K, if at all, unless other pairs of spins couple more strongly.", "Through its 6 F, Al shares corners with 6 V. Through its 6 F, V shares corners with 6 Al.", "The relaxed crystal is itself among the listed phases, one from Alexandria.", "The magnetic order is undecided, since the lowest states are too close to rank with confidence.", "The gap depends on the order: in r²SCAN+U and on the same k-points, another state, with opposed spins and no net moment, has a gap that is 0.05 eV wider.", "Occupations of the d shells' natural orbitals, out of 1 for each spin, with U = 1 eV on V: V, majority 0.99 × 2, 0.19 × 2, 0.11 and minority 0.17 × 2, 0.08, 0.06 × 2.", "The electrons with a U may settle in several states, and this is the lowest that a search found in this cell.", "The band gap is indirect, from the zone-boundary point k = (0, 0.5, 1) to Γ. Both edges of the gap belong to the majority spin. The least direct gap within one spin lies at the zone-boundary point k = (0, 0.5, 1). Here k is in the reciprocal axes of the conventional cell."]}, "run_times": {"relaxation_and_ground_state": ["The learned potential PET-OMat, first guess at the structure, which DFT may not use (8 atoms): 10 s on 4 vCPUs (AMD EPYC).", "r²SCAN+U single point, 9 runs (spin-polarised): from 5 s (8 atoms, 98 k-points) to 17 s (8 atoms, 8×8×8 k-mesh) on 4 vCPUs (AMD EPYC), summing to 76 s.", "r²SCAN+U single point (16 atoms, 256 k-points, spin-polarised): 18 s on 16 vCPUs (AMD EPYC).", "r²SCAN+U search for the lowest filling of the orbitals, 2 runs (8 atoms, 3×3×3 k-mesh, spin-polarised, light settings): 3 to 12 s each on 4 vCPUs (AMD EPYC).", "r²SCAN+U relaxation (8 atoms, 98 k-points, spin-polarised, 7 steps): 15 s on 4 vCPUs (AMD EPYC).", "r²SCAN+U single point (8 atoms, 4×4×4 k-mesh, light settings): 4 s on 4 vCPUs (AMD EPYC).", "r²SCAN+U single point with band energies, 2 runs (8 atoms, 8×8×8 k-mesh, spin-polarised): 7 s (bands at 27 k-points) and 8 s (bands at 146 k-points) on 16 vCPUs (AMD EPYC).", "Together these used 17 vCPU-minutes."]}}